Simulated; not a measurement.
{"formula": "TeO2", "space_group": "P4_12_12", "property": "a dopant's or impurity's charge states, levels and formation energy", "of": {"defect": "Si on O's site"}, "series": ["Guests on O's site in TeO2 (P4_12_12)", "Si on O's site in different crystals"], "results": {"r²SCAN": {"method": {"name": "r²SCAN supercell at one k-point, searched from several starting structures in PBEsol, corrected for its size, and set against HSE06's band edges", "program": "VASP 6.6.1 for the supercells and the alignment of the band edges, and our DFT code for the host's permittivities, gap in HSE06 and competing phases, with our own scripts for the search, the relaxations and the size correction", "known_error": "As it's run here, against 16 measured levels of s and p elements on a site (12 in Si or Ge), this method was 0.09 eV off on average, or 7% of the gap (34% at worst), where guessing mid-gap is 31% off. That passed our mark. It gave no value for 2 more. The tests of the method as it's run here weren't blind: the calculation, and our rules for which values count, were refined after results on those cases had been seen, though nothing was fitted to them. Formation energies were checked only for 8 interstitial 3d metals in Si, and were 0.43 eV (16%) from measured ones on average, and mostly too low.", "formation_energies": "They are VASP's, and aren't shifted to our DFT code's, since no repeat in that code gave one. Only one of the host's elements is set by our DFT code's formation energy of the host. VASP's PAW files here are lighter, and on 247 binary compounds such files' formation energies differed from our DFT code's by 2% on average, but by up to 0.6 eV an ion in oxides."}, "values": {"stable_charges": null, "transition_levels": null, "formation_energy_with_fermi_level_at_valence_band_top_eV": null, "formation_energy_with_fermi_level_in_mid_gap_eV": null}}, "HSE06": {"method": {"name": "HSE06 supercell at one k-point, with the atoms relaxed from where r²SCAN left them after a search in PBEsol, and corrected for its size", "program": "Our DFT code, after the semilocal runs in VASP 6.6.1, with our own scripts for the search, the relaxations and the size correction", "known_error": "As it's run here, against 18 measured levels of s and p elements on a site (13 in Si or Ge), this method was 0.08 eV off on average, or 9% of the gap (36% at worst), and mostly too high, where guessing mid-gap is 32% off. That passed our mark. The tests of the method as it's run here weren't blind: the calculation, and our rules for which values count, were refined after results on those cases had been seen, though nothing was fitted to them."}, "values": {"stable_charges": null, "transition_levels": null}}, "DD-RSH-CAM": {"method": {"name": "DD-RSH-CAM supercell at one k-point, with the atoms relaxed from where r²SCAN left them after a search in PBEsol, and corrected for its size", "program": "Our DFT code, after the semilocal runs in VASP 6.6.1, with our own scripts for the search, the relaxations and the size correction", "known_error": "As it's run here, against 16 measured levels of s and p elements on a site (13 in Si or Ge), this method was 0.10 eV off on average, or 10% of the gap (42% at worst), and mostly too high, where guessing mid-gap is 31% off. That passed our mark. It gave no value for 2 more. The tests of the method as it's run here weren't blind: the calculation, and our rules for which values count, were refined after results on those cases had been seen, though nothing was fitted to them."}, "values": {"stable_charges": null, "transition_levels": null}}}, "explaining_quantities": {"about": "These are for the first supercell, and the charges that came out stable, except those whose energy is only an estimate. Each functional relaxes from the last one's structure, and stops once it's predicted to gain under 8 meV more (16 in r²SCAN, after its first step), so distances may be a few hundredths of an Å off its own minimum, or still the last one's. One k-point can split bonds that should be equal, by as much as 6% for a soft centre in a narrow gap, and so a splitting of that size doesn't show a real distortion. A guest's move off its site may be false too. Orbitals are Kohn–Sham ones at the supercell's one k-point, which misses the band edges, and count from that functional's own valence-band top with no correction for the cell's charge, so they aren't transition levels. The nearest atoms needn't all be bonded.", "host_band_edges_on_r²SCAN's_structure_with_the_mean_potentials_aligned": {"r²SCAN": {"valence_band_top_eV": 0.0, "conduction_band_bottom_eV": 3.41}, "HSE06": {"valence_band_top_eV": -0.56, "conduction_band_bottom_eV": 3.61}}, "r²SCAN": {"moments_and_shares": "within VASP's atomic spheres", "nearest_atoms_of_the_replaced_atom_Å": {"Te": [1.88, 2.12]}, "by_charge": {"+4": {"is_settled": false, "nearest_atoms_Å": {"O": [1.62, 1.62, 1.62]}, "guest_off_its_site_Å": 1.71, "the_cell's_moment_μB": 0, "highest_filled_orbital": {"eV": 0.35, "percent_on_the_guest": 3}, "lowest_empty_orbital": {"eV": 2.99, "percent_on_the_guest": 0}}, "+1": {"is_settled": false, "nearest_atoms_Å": {"O": [1.6, 1.62, 1.63]}, "guest_off_its_site_Å": 1.88, "largest_move_of_a_host_atom_Å": 1.71, "the_cell's_moment_μB": 1, "moment_on_the_guest_μB": 0.0, "highest_filled_orbital": {"eV": 1.62, "percent_on_the_guest": 0}, "lowest_empty_orbital": {"eV": 2.73, "percent_on_the_guest": 0}}, "0": {"is_settled": false, "nearest_atoms_Å": {"O": [1.6, 1.62, 1.63]}, "guest_off_its_site_Å": 1.91, "largest_move_of_a_host_atom_Å": 1.54, "the_cell's_moment_μB": 0, "highest_filled_orbital": {"eV": 1.82, "percent_on_the_guest": 0}, "lowest_empty_orbital": {"eV": 3.26, "percent_on_the_guest": 0}}, "-1": {"is_settled": false, "nearest_atoms_Å": {"O": [1.61, 1.62, 1.62]}, "guest_off_its_site_Å": 1.9, "largest_move_of_a_host_atom_Å": 1.61, "the_cell's_moment_μB": 1, "moment_on_the_guest_μB": 0.0, "highest_filled_orbital": {"eV": 3.0, "percent_on_the_guest": 0}, "lowest_empty_orbital": {"eV": 3.25, "percent_on_the_guest": 0}}}}, "HSE06": {"moments_and_shares": "Hirshfeld's and Voronoi's, in our DFT code", "nearest_atoms_of_the_replaced_atom_Å": {"Te": [1.87, 2.11]}, "by_charge": {"+4": {"is_settled": false, "nearest_atoms_Å": {"O": [1.61, 1.62, 1.62]}, "guest_off_its_site_Å": 1.69, "largest_move_of_a_host_atom_Å": 1.21, "the_cell's_moment_μB": 0, "highest_filled_orbital": {"eV": 0.33, "percent_on_the_guest": 8}, "lowest_empty_orbital": {"percent_on_the_guest": 1}}, "+1": {"is_settled": false, "nearest_atoms_Å": {"O": [1.6, 1.62, 1.63]}, "guest_off_its_site_Å": 1.89, "largest_move_of_a_host_atom_Å": 1.71, "the_cell's_moment_μB": 1, "moment_on_the_guest_μB": 0.01, "highest_filled_orbital": {"eV": 1.73, "percent_on_the_guest": 1}, "lowest_empty_orbital": {"eV": 3.51, "percent_on_the_guest": 0}}, "0": {"is_settled": false, "nearest_atoms_Å": {"O": [1.6, 1.63, 1.63]}, "guest_off_its_site_Å": 1.92, "largest_move_of_a_host_atom_Å": 1.54, "the_cell's_moment_μB": 0, "highest_filled_orbital": {"eV": 1.92, "percent_on_the_guest": 1}, "lowest_empty_orbital": {"eV": 4.1, "percent_on_the_guest": 1}}, "-1": {"is_settled": false, "nearest_atoms_Å": {"O": [1.61, 1.61, 1.62]}, "guest_off_its_site_Å": 1.9, "largest_move_of_a_host_atom_Å": 1.49, "the_cell's_moment_μB": 1, "moment_on_the_guest_μB": 0.0, "highest_filled_orbital": {"eV": 3.3, "percent_on_the_guest": 0}, "lowest_empty_orbital": {"eV": 4.04, "percent_on_the_guest": 1}}}}}, "structure": {"host": {"relaxed_in": "r²SCAN", "relaxed_by": "our DFT code", "cell": {"a": 4.844, "c": 7.703}, "sites": [["Te", "4a", 0.0299, 0.0299, 0], ["O", "8b", 0.1388, 0.2619, 0.1841]], "starting_structure": "a measured one from the Crystallography Open Database"}, "defect_in_r²SCAN": {"supercell_vectors_Å": [[-9.689, 0.0, 0.0], [0.0, -9.689, 0.0], [-4.844, -4.844, 7.703]], "the_16_nearest_atoms_from_the_guest_by_charge_Å": {"+4, not settled": [["O", 0.81, -0.5, -1.31], ["O", -1.56, 0.34, -0.27], ["O", 0.8, 1.08, 0.91], ["Te", -0.5, -2.34, 0.83], ["Te", 2.37, 0.79, -1.79], ["O", 1.39, -2.5, 1.21], ["O", -1.04, 2.09, -2.19], ["Te", -2.72, 0.77, -1.8], ["O", 3.39, 0.14, -0.34], ["Te", 2.15, 0.73, 2.55], ["Te", -0.26, 3.5, 0.15], ["O", -1.01, -2.82, -2.05], ["O", -1.23, -2.23, 2.66], ["O", -2.02, -0.39, -3.12], ["Te", -2.98, 1.03, 2.13], ["O", 0.75, 1.25, 3.65]], "+1, not settled": [["O", 0.82, 0.09, -1.38], ["O", -1.56, 0.4, -0.14], ["O", 0.57, 0.95, 1.2], ["Te", 0.07, -2.46, 0.29], ["O", 1.43, -2.2, 1.73], ["O", -0.94, 2.34, -1.95], ["Te", 2.5, 1.17, -1.61], ["Te", -2.69, 1.02, -1.62], ["O", 3.29, 0.32, -0.12], ["Te", 1.99, 0.75, 2.61], ["O", -0.99, -2.58, -1.99], ["O", -1.93, -0.12, -2.91], ["Te", -0.25, 3.69, 0.36], ["Te", -0.36, -1.46, -3.44], ["O", -1.34, -2.05, 2.97], ["Te", -2.89, 1.28, 2.29]], "0, not settled": [["O", 0.78, 0.01, -1.4], ["O", -1.58, 0.35, -0.14], ["O", 0.62, 1.04, 1.1], ["Te", 0.04, -2.48, 0.32], ["O", -0.92, 2.26, -1.95], ["Te", 2.51, 1.08, -1.59], ["O", 1.55, -2.32, 1.59], ["Te", 1.76, 0.41, 2.71], ["O", 3.26, 0.12, -0.14], ["Te", -2.69, 0.95, -1.64], ["O", -1.93, -0.19, -2.91], ["O", -1.04, -2.69, -2.12], ["Te", -0.24, 3.63, 0.38], ["Te", -0.33, -1.52, -3.45], ["Te", -2.86, 1.19, 2.31], ["O", -1.27, -2.08, 3.02]], "-1, not settled": [["O", 0.79, 0.02, -1.4], ["O", -1.58, 0.35, -0.16], ["O", 0.61, 1.01, 1.12], ["Te", 0.06, -2.48, 0.34], ["Te", 2.51, 1.1, -1.6], ["O", -0.95, 2.29, -1.99], ["O", 1.59, -2.33, 1.57], ["O", 3.26, 0.14, -0.15], ["Te", 1.81, 0.4, 2.71], ["Te", -2.68, 1.01, -1.67], ["O", -1.92, -0.17, -2.93], ["O", -1.04, -2.65, -2.13], ["Te", -0.29, 3.64, 0.38], ["Te", -0.32, -1.49, -3.46], ["O", -1.23, -2.06, 3.0], ["Te", -2.84, 1.21, 2.29]]}}}, "notes": {"on all the methods": ["Charges from +4 to −2 were calculated, in a supercell of 48 atoms whose images lie 9.7 Å apart. There, at one mean-value k-point, away from Γ, VASP relaxed 60 defect structures with PBEsol, and then, with r²SCAN, the best at each charge that the defect held. A relaxation stops, often at its first step in the second functional, once it is predicted to gain under 4 meV more in the first or 8 meV in the second (16 after its first step), and that gain is counted. One that runs out of steps may have up to 50 meV left. The size correction (after Kumagai and Oba) uses a static permittivity of 19 to 24 by axis.", "Every value leaves out spin–orbit coupling, which in r²SCAN narrows the host's gap by 0.09 eV (3%).", "The host was relaxed with its symmetry kept. On a coarser k-mesh that both codes took, VASP's gap with the supercell's PAW files differs from our DFT code's in HSE06 by +0.014 eV (+0.3%), and in DD-RSH-CAM by −0.061 eV (−1.2%). The conduction-band bottom is set by our DFT code's gap, so depths below it from VASP's cells would change by as much against VASP's own.", "DD-RSH-CAM's share of exact exchange comes from the electronic permittivity in r²SCAN, and wasn't made self-consistent. Fitted to the screening in the random-phase approximation on r²SCAN's bands, its inverse range is 1.34 Å⁻¹.", "The search can miss a lower structure. In the quickest 59 settled defects of a random sample, twelve further random starting structures at each charge that they held lowered the least energy at some Fermi level by over 0.1 eV in 8, in r²SCAN's first supercell, and by up to 1.3 eV (26% of that gap). This record's search had no such random structures.", "To scale any error here, 0.1 eV is 2.4% of this crystal's gap in HSE06. The tests and other runs of ours that the methods' notes cite mostly used earlier builds of the programs."], "on r²SCAN": ["The band edges are HSE06's, by our DFT code, 4.2 eV apart, with the top placed by VASP. Aligned by the mean electrostatic potential, HSE06's valence-band top lies 0.56 eV below r²SCAN's, and its conduction-band bottom 0.20 eV above r²SCAN's, whose gap is 3.41 eV with the supercell's settings. Unless it is said below, a deep level stays put while those edges move, so its depth changes by that edge's shift.", "The defect's levels aren't settled, since at a charge of −2 a rearrangement reached the far half of the cell. Started from the same rearrangement, the perfect supercell gains nothing that matters in PBEsol, so the rearrangement is the defect's own, and reaches too far for this cell.", "The study goes on without counting those runs of the defect, so none of the numbers below is settled.", "At a charge of −1, with one unpaired electron and 56% of the atoms' spin on four Te, it has 3 O at 1.62 Å, where O had 2 Te at 1.88 to 2.13 Å (of which 2 Te are now 2.51 to 3.28 Å away), and lies 1.9 Å off the site, and one O atom has moved 1.6 Å towards the defect's site. At a charge of 0, it has 3 O at 1.60 to 1.63 Å, where O had 2 Te at 1.88 to 2.13 Å (of which 2 Te are now 2.50 to 3.26 Å away), and lies 1.9 Å off the site, and one O atom has moved 1.5 Å towards the defect's site. At a charge of +1, with one unpaired electron and 59% of the atoms' spin on one Te, it has 3 O at 1.60 to 1.63 Å, where O had 2 Te at 1.88 to 2.13 Å (of which 2 Te are now 2.48 to 3.36 Å away), and lies 1.9 Å off the site, and one O atom has moved 1.7 Å towards the defect's site.", "Where the energy is below zero, the defect would form until it had moved the Fermi level.", "Its luminescence isn't settled, since its levels aren't, so these numbers are only for information. The atoms then move, by 5.5 amu^½ Å in mass-weighted distance, and give 0.77 eV to phonons, so the emission peaks at 1.90 eV. Of that relaxation, 0.31 eV is the correction for the cell's size, mostly for the ions' polarisation beyond it. The motion and its forces are only those within the cell. By the forces that set off that motion, the phonons' mean energy is 41 meV, and so the Huang–Rhys factor is 19. That makes the band 0.42 eV wide at half its height in the cold, and 0.51 eV at 300 K. The two states' parabolas cross 1.2 eV up, which is the classical barrier to capture without light. Any error in HSE06's gap passes into these energies.", "At a charge of +4, +3, +2, 0, −1 and −2 at least one starting structure didn't settle, or moved atoms too far out for this cell, and is left out. The search stops at a charge of +4, though the defect may have more electrons to lose. So a level may be missing, and the formation energy too high where the Fermi level is low. Runs beyond it were made, but some didn't settle or moved atoms too far out for this cell.", "These further numbers aren't settled. Another state at a charge of −2 isn't counted, since a rearrangement reached the far half of the cell. If it is counted, then by r²SCAN's own states, at +4, +3, +2, +1, 0, −1 and −2, (0/−2) lies 1.43 eV below the conduction-band bottom.", "The chemical potentials rest on energies at 0 K in r²SCAN, by our DFT code, of the elements, the host and any competing phases, each relaxed within its symmetry and searched for lower magnetic states in small cells. Those phases were picked from lists of known and predicted crystals by earlier calculations and learned potentials' estimates, so one may have been missed. Unmeasured cells that seem to be only the host with a little of the guest weren't counted.", "Only the nearest neighbours are listed, so longer bonds may be left out."], "on HSE06": ["The defect's levels aren't settled, since at a charge of −2 a rearrangement reached the far half of the cell. Started from the same rearrangement, the perfect supercell gains nothing that matters in PBEsol, so the rearrangement is the defect's own, and reaches too far for this cell. The study goes on without counting those runs of the defect, so none of the numbers below is settled.", "Our DFT code then relaxed the perfect cell and eight of the defect's structures in HSE06, on the same lattice. The perfect cell's atoms moved by up to 0.02 Å, which gained 0.09 eV, and the defect's structures were given the same moves beforehand. The valence-band top and the gap of 4.20 eV are HSE06's by our DFT code for the crystal's own cell, whose atoms were relaxed likewise, but on a k-mesh and with its symmetry kept. That widened the gap by 0.03 eV.", "At each structure's end our DFT code searched for a lower electronic state, with the net spin free. The atoms were held in that search, so it can miss a state that is lower only once they have moved. For the states that count it found none more than 0.03 eV lower.", "At a charge of −1, with one unpaired electron and 45% of the atoms' spin on two Te, it has 3 O at 1.61 Å, where O had 2 Te at 1.87 to 2.12 Å (of which 2 Te are now 2.50 to 3.23 Å away), and lies 1.9 Å off the site, and one O atom has moved 1.5 Å towards the defect's site. At a charge of 0, it has 3 O at 1.60 to 1.63 Å, where O had 2 Te at 1.87 to 2.12 Å (of which 2 Te are now 2.49 to 3.23 Å away), and lies 1.9 Å off the site, and one O atom has moved 1.5 Å towards the defect's site. At a charge of +1, with one unpaired electron and 61% of the atoms' spin on one Te, it has 3 O at 1.60 to 1.63 Å, where O had 2 Te at 1.87 to 2.12 Å (of which 2 Te are now 2.46 to 3.35 Å away), and lies 1.9 Å off the site, and one O atom has moved 1.7 Å towards the defect's site.", "The defect's own relaxation in HSE06 gained 0.04 eV at +4, 0.04 eV at +3, 0.04 eV at +2, 0.03 eV at +1, 0.04 eV at 0, 0.09 eV at −1 and 0.04 eV at −2.", "Its luminescence isn't settled, since its levels aren't, so these numbers are only for information. The atoms then move, by 6.0 amu^½ Å in mass-weighted distance, and give 0.87 eV to phonons, so the emission peaks at 1.66 eV. Of that relaxation, 0.33 eV is the correction for the cell's size, mostly for the ions' polarisation beyond it. The motion and its forces are only those within the cell. By the forces that set off that motion, the phonons' mean energy is 45 meV, and so the Huang–Rhys factor is 20. That makes the band 0.47 eV wide at half its height in the cold, and 0.56 eV at 300 K. The two states' parabolas cross 0.78 eV up, which is the classical barrier to capture without light. Any error in HSE06's gap passes into these energies.", "At a charge of +4, +3, +2, 0, −1 and −2 at least one starting structure didn't settle, or moved atoms too far out for this cell, and is left out. The search stops at a charge of +4, though the defect may have more electrons to lose. So a level may be missing where the Fermi level is low. Runs beyond it were made, but some didn't settle or moved atoms too far out for this cell.", "These further numbers aren't settled. Another state at a charge of −2 isn't counted, since a rearrangement reached the far half of the cell before the hybrid's own relaxation. If it is counted, then by HSE06's own states, at +4, +3, +2, +1, 0, −1 and −2, (0/−2) lies 1.58 eV below the conduction-band bottom.", "Only the nearest neighbours are listed, so longer bonds may be left out."], "on DD-RSH-CAM": ["The defect's levels aren't settled, since at a charge of −2 a rearrangement reached the far half of the cell. Started from the same rearrangement, the perfect supercell gains nothing that matters in PBEsol, so the rearrangement is the defect's own, and reaches too far for this cell. The study goes on without counting those runs of the defect, so none of the numbers below is settled.", "Our DFT code then relaxed the perfect cell and eight of the defect's structures in DD-RSH-CAM, on the same lattice. The perfect cell's atoms moved by up to 0.05 Å, which gained 0.74 eV, and the defect's structures were given the same moves beforehand. The valence-band top and the gap of 4.97 eV are DD-RSH-CAM's by our DFT code for the crystal's own cell, whose atoms were relaxed likewise, but on a k-mesh and with its symmetry kept. That widened the gap by 0.08 eV. DD-RSH-CAM's share of exact exchange falls from 100% at short range to 20% at long range, which is the inverse of the crystal's electronic permittivity, and is half way between at 0.4 Å.", "At each structure's end our DFT code searched for a lower electronic state, with the net spin free. The atoms were held in that search, so it can miss a state that is lower only once they have moved. For the states that count it found none more than 0.03 eV lower.", "Its levels in DD-RSH-CAM aren't settled, since not every run finished soundly.", "That puts (+4/+1) 1.75 eV, (+1/0) 1.50 eV and (0/−1) 0.42 eV below HSE06's conduction-band bottom.", "These further numbers aren't settled. Another state at a charge of −2 isn't counted, since a rearrangement reached the far half of the cell before the hybrid's own relaxation. A state at a charge of −1 isn't counted, since in the hybrid even the atoms far from the defect moved a long way. If they are counted, then by DD-RSH-CAM's own states, at +4, +3, +2, +1, 0, −1 and −2, (+4/+1) lies 2.32 eV below the conduction-band bottom, (+1/−2) lies 1.85 eV below the conduction-band bottom and the uncounted state at a charge of −1 misses being stable by 1.30 eV."]}, "run_times": ["HSE06 single point, with a search for lower states, in our DFT code, 2 runs (48 atoms): 151 to 431 s each on 8 vCPUs (AMD EPYC, Intel Xeon).", "HSE06 relaxation, with a search for lower states, in our DFT code, 10 runs (48 atoms): 140 to 677 s each on 8 vCPUs (AMD EPYC, Intel Xeon).", "HSE06 band edges of the host in our DFT code (12 atoms): 13 s on 16 vCPUs (AMD EPYC).", "HSE06 relaxation of the host's own cell in our DFT code (12 atoms): 64 s on 8 vCPUs (Intel Xeon).", "HSE06 band edges of the host in our DFT code (12 atoms): 73 s on 8 vCPUs (Intel Xeon).", "DD-RSH-CAM single point, with a search for lower states, in our DFT code (48 atoms): 201 s on 8 vCPUs (AMD EPYC).", "DD-RSH-CAM relaxation, with a search for lower states, in our DFT code, 9 runs (48 atoms): 189 to 2,564 s each on 8 vCPUs (AMD EPYC, Intel Xeon).", "DD-RSH-CAM band edges of the host in our DFT code (12 atoms): 32 s on 16 vCPUs (AMD EPYC).", "DD-RSH-CAM relaxation of the host's own cell in our DFT code (12 atoms): 380 s on 8 vCPUs (Intel Xeon).", "DD-RSH-CAM band edges of the host in our DFT code (12 atoms): 66 s on 8 vCPUs (AMD EPYC)."]}